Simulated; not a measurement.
{"formula": "SmRe4Si2", "space_group": "P4_2/mnm", "property": "phonon-limited electrical resistivity", "method": {"name": "An attempt at harmonic phonons and their coupling to the electrons by linear response in r²SCAN, without spin–orbit coupling", "program": "our DFT code", "known_error": "In our tests, several metals that have been made had an imaginary phonon in PBEsol, and of the 48 that didn't, three had one in r²SCAN."}, "notes": ["The remaining notes are on the crystal's structure and ground state.", "A real form can lie above another if it is made at high pressure or temperature. DFT can also misrank two forms, as r²SCAN puts rutile above anatase, and hcp Co above bcc.", "Sm is calculated as trivalent, with its 4f electrons held in the core, so their moment and levels are left out. Its PAW file is pslibrary's, regenerated with an added f projector that was set by agreement with VASP.", "The ground state's values with spin–orbit coupling are our DFT code's without it, plus the changes that VASP finds in r²SCAN, since our DFT code can't add it with our PAW files that hold 4f electrons in the core."], "caution": "The crystal's structure or ground state is in some doubt; see the notes after the results.", "structure": {"cell": {"a": 7.407, "c": 4.125}, "sites": [["Sm", "2a", 0, 0, 0], ["Re", "8i", 0.1576, 0.5929, 0], ["Si", "4f", 0.2903, 0.2903, 0]], "relaxed_in": "r²SCAN", "starting_structure": "a calculated one from the Materials Project"}, "values": {"resistivity_300K_microohm_cm": null}, "ground_state": {"method": "r²SCAN", "program": "our DFT code", "energy_above_hull_meV_per_atom": 18, "magnetic_order_without_4f_moments": "none"}, "notes_on_the_results": {"notes": ["No value is given. In r²SCAN it has an imaginary harmonic phonon, of 4.5i meV at Γ. The crystal may distort, or be held by its atoms' own motion, or the functional may be wrong. A mode this small can also come from too few k-points. In that phonon, Re has 57% of the atoms' mean square displacement and Si 43%. That displacement is 100% in the plane of a and b. Of the mean square motion between Re and its nearest neighbours (Si and Re), 1% is along the bonds and the rest across them. There were 2 runs, in which the phonons' mesh, the k-points and the Fermi surface's mesh stood for supercells of the following widths. At 13, 27 and 80 Å, a calculated phonon was imaginary, at 1.0i meV. At 15, 30 and 118 Å, a calculated phonon was imaginary, at 4.5i meV. Spin–orbit coupling is left out, which may matter with Re.", "The remaining notes are on the crystal's structure and ground state.", "The crystal lies 18 meV per atom above another structure of this formula, one built by analogy with a form of NdRe₄Si₂, in space group Pnnm."]}, "run_times": {"this_property": ["Our DFT code, r²SCAN single point, 2 runs (14 atoms): 9 s (54 k-points) and 25 s (384 k-points) on 4 vCPUs (Intel Xeon).", "Our DFT code, r²SCAN relaxation (14 atoms, 160 k-points, 5 steps): 11 s on 16 vCPUs (AMD EPYC).", "Our DFT code, r²SCAN DFPT electron–phonon coupling with its ground state, Boltzmann resistivity and Eliashberg equations, completed despite an imaginary phonon (14 atoms, 64 k-points, 8-point q-mesh, 1,728-point fine k- and q-mesh): 55 min on 60 vCPUs (AMD EPYC).", "Our DFT code, r²SCAN DFPT electron–phonon coupling with its ground state, Boltzmann resistivity and Eliashberg equations, stopped early after an imaginary phonon (14 atoms, 96 k-points, 12-point q-mesh): 4.1 min on 60 vCPUs (AMD EPYC).", "Together these used 59 vCPU-hours."]}}